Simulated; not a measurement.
{"material": "amorphous Ti₀.₆Ca₀.₄O₁.₆ on 4H-SiC", "family": "amorphous insulators on GaN and silicon carbide", "design": {"channel": "4H-SiC", "host": "Ti", "guest": "Ca", "share": 0.4, "nitrogen": 0}, "what": "one periodic stack of amorphous Ti₀.₆Ca₀.₄O₁.₆ and 4H-SiC(0001), with two interfaces", "formula": "Ca15Ti23C120H24O73Si120", "method": "Quenched from the melt with the learned potential PET-MAD, and partly relaxed in r²SCAN with the channel's inner planes held. The barriers use this stack's line-up, HSE06 edges for the channel, and dielectric-dependent PBE0 edges for the vibrating glass. The channel is two mirrored halves, whose backs are capped with hydrogen and face each other across a gap.", "check_against_measurements": {"summary": "Barriers for holes were compared with 18 photoemission values from three groups, mostly of simple oxides on GaN. A change of insulator within one group's values was 0.63 eV off, against 1.03 eV for predicting no change, but among the metal oxides alone it was hardly better than predicting no change. Barriers for electrons failed the same check (1.6 eV off, no better than no change), and oxynitrides, the interface's own dipole and the other properties are unchecked.", "properties": {"barrier for holes": {"bar": "missed, with an error in a change of 0.63 eV, where 0.5 was allowed and predicting no change gives 1.03", "least_change_taken_as_resolved": "0.65 eV"}}, "failed": {"barrier for electrons": "an error in a change of 1.63 eV, against a bar of 0.50 and 1.60 for predicting no change"}}, "known_limit": "Against 12 measured cases on GaN and SiC, ten of this method's conduction edges were within about 0.8 eV, as often high as low. MgO's was about 3 eV too low, and that of an oxide of Al and Ti 1.5 eV too high. So a change in the barrier for electrons between insulators was no better than predicting none.", "caveats": ["By our own rule, a cell is partly crystallised if its cations' strongest Bragg peak is over half a perfect crystal's. Glassy ones have 0.15 to 0.4 of it, and some lie between.", "The hybrid's gaps of these glasses can miss those of real films by about 2 eV either way. Silica's is 9.9 eV against a measured 8.9 (Afanas'ev and Stesmans, 2000), and MgO's barriers on GaN are 2.3 eV for holes and 0.1 for electrons, against a measured 1.2 and 2.8 (Supardan and colleagues, 2019)."], "quench_ps": 14.1, "partly_crystallised": false, "strongest_bragg_peak_of_the_cations": 0.215, "barriers_ev": {"electrons": -0.345, "holes": 2.697}, "r2scan_gap_at_one_k_point_ev": 1.518, "largest_force_left_ev_angstrom": 0.066, "structure_from_learned_potential": {"lattice_angstrom": [[9.228, 5.328, 0.0], [-9.228, 5.328, 0.0], [0.0, 0.0, 44.336]], "sites_fractional": [["Si", 0.0034, 0.5026, 0.6184], ["Si", 0.1663, 0.8352, 0.6181], ["Si", 0.0008, 0.9997, 0.6182], ["Si", 0.1681, 0.341, 0.6192], ["Si", 0.3332, 0.6696, 0.6169], ["Si", 0.3329, 0.1634, 0.6176], ["Si", 0.4956, 0.4941, 0.618], ["Si", 0.6655, 0.8333, 0.6188], ["Si", 0.4977, 0.9998, 0.6166], ["Si", 0.6603, 0.3302, 0.6195], ["Si", 0.8357, 0.6711, 0.6188], ["Si", 0.8352, 0.1669, 0.6203], ["C", 0.1662, 0.6694, 0.6034], ["C", 0.3314, 0.9987, 0.6029], ["C", 0.1673, 0.1703, 0.6054], ["C", 0.3341, 0.5022, 0.6036], ["C", 0.5006, 0.8347, 0.6035], ["C", 0.4973, 0.3304, 0.6033], ["C", 0.6651, 0.6645, 0.605], ["C", 0.8339, 0.0, 0.6045], ["C", 0.6675, 0.1671, 0.6049], ["C", 0.8322, 0.5, 0.6059], ["C", 0.0005, 0.8342, 0.6036], ["C", 0.9996, 0.3343, 0.6044], ["Si", 0.1663, 0.6672, 0.5612], ["Si", 0.3328, 0.9996, 0.5609], ["Si", 0.1667, 0.1677, 0.5619], ["Si", 0.3333, 0.5001, 0.5613], ["Si", 0.5003, 0.8336, 0.5612], ["Si", 0.4996, 0.3327, 0.5612], ["Si", 0.6664, 0.6662, 0.5619], ["Si", 0.8334, 0.0001, 0.5619], ["Si", 0.6673, 0.1671, 0.5619], ["Si", 0.8329, 0.4998, 0.5622], ["Si", 0.9999, 0.8333, 0.5613], ["Si", 0.9997, 0.3332, 0.5618], ["C", 0.1667, 0.5, 0.5472], ["C", 0.3333, 0.8333, 0.5472], ["C", 0.1667, 1.0, 0.5472], ["C", 0.3333, 0.3333, 0.5472], ["C", 0.5, 0.6667, 0.5472], ["C", 0.5, 0.1667, 0.5472], ["C", 0.6667, 0.5, 0.5472], ["C", 0.8333, 0.8333, 0.5472], ["C", 0.6667, 1.0, 0.5472], ["C", 0.8333, 0.3333, 0.5472], ["C", 0.0, 0.6667, 0.5472], ["C", 0.0, 0.1667, 0.5472], ["Si", 0.1667, 0.5, 0.5045], ["Si", 0.3333, 0.8333, 0.5045], ["Si", 0.1667, 1.0, 0.5045], ["Si", 0.3333, 0.3333, 0.5045], ["Si", 0.5, 0.6667, 0.5045], ["Si", 0.5, 0.1667, 0.5045], ["Si", 0.6667, 0.5, 0.5045], ["Si", 0.8333, 0.8333, 0.5045], ["Si", 0.6667, 1.0, 0.5045], ["Si", 0.8333, 0.3333, 0.5045], ["Si", 0.0, 0.6667, 0.5045], ["Si", 0.0, 0.1667, 0.5045], ["C", 0.1667, 0.6667, 0.4903], ["C", 0.3333, 0.0, 0.4903], ["C", 0.1667, 0.1667, 0.4903], ["C", 0.3333, 0.5, 0.4903], ["C", 0.5, 0.8333, 0.4903], ["C", 0.5, 0.3333, 0.4903], ["C", 0.6667, 0.6667, 0.4903], ["C", 0.8333, 0.0, 0.4903], ["C", 0.6667, 0.1667, 0.4903], ["C", 0.8333, 0.5, 0.4903], ["C", 0.0, 0.8333, 0.4903], ["C", 0.0, 0.3333, 0.4903], ["Si", 0.1667, 0.6667, 0.4477], ["Si", 0.3333, 0.0, 0.4477], ["Si", 0.1667, 0.1667, 0.4477], ["Si", 0.3333, 0.5, 0.4477], ["Si", 0.5, 0.8333, 0.4477], ["Si", 0.5, 0.3333, 0.4477], ["Si", 0.6667, 0.6667, 0.4477], ["Si", 0.8333, 0.0, 0.4477], ["Si", 0.6667, 0.1667, 0.4477], ["Si", 0.8333, 0.5, 0.4477], ["Si", 0.0, 0.8333, 0.4477], ["Si", 0.0, 0.3333, 0.4477], ["C", 1.0, 0.5, 0.4337], ["C", 0.1667, 0.8333, 0.4337], ["C", 0.0, 0.0, 0.4337], ["C", 0.1667, 0.3333, 0.4337], ["C", 0.3333, 0.6667, 0.4337], ["C", 0.3333, 0.1667, 0.4337], ["C", 0.5, 0.5, 0.4337], ["C", 0.6667, 0.8333, 0.4337], ["C", 0.5, 1.0, 0.4337], ["C", 0.6667, 0.3333, 0.4337], ["C", 0.8333, 0.6667, 0.4337], ["C", 0.8333, 0.1667, 0.4337], ["Si", 1.0, 0.5, 0.3909], ["Si", 0.1667, 0.8333, 0.3909], ["Si", 0.0, 0.0, 0.3909], ["Si", 0.1667, 0.3333, 0.3909], ["Si", 0.3333, 0.6667, 0.3909], ["Si", 0.3333, 0.1667, 0.3909], ["Si", 0.5, 0.5, 0.3909], ["Si", 0.6667, 0.8333, 0.3909], ["Si", 0.5, 1.0, 0.3909], ["Si", 0.6667, 0.3333, 0.3909], ["Si", 0.8333, 0.6667, 0.3909], ["Si", 0.8333, 0.1667, 0.3909], ["C", 0.1667, 0.6667, 0.3767], ["C", 0.3333, 0.0, 0.3767], ["C", 0.1667, 0.1667, 0.3767], ["C", 0.3333, 0.5, 0.3767], ["C", 0.5, 0.8333, 0.3767], ["C", 0.5, 0.3333, 0.3767], ["C", 0.6667, 0.6667, 0.3767], ["C", 0.8333, 0.0, 0.3767], ["C", 0.6667, 0.1667, 0.3767], ["C", 0.8333, 0.5, 0.3767], ["C", 0.0, 0.8333, 0.3767], ["C", 0.0, 0.3333, 0.3767], ["H", 0.1667, 0.6667, 0.3526], ["H", 0.3333, 0.0, 0.3526], ["H", 0.1667, 0.1667, 0.3526], ["H", 0.3333, 0.5, 0.3526], ["H", 0.5, 0.8333, 0.3526], ["H", 0.5, 0.3333, 0.3526], ["H", 0.6667, 0.6667, 0.3526], ["H", 0.8333, 0.0, 0.3526], ["H", 0.6667, 0.1667, 0.3526], ["H", 0.8333, 0.5, 0.3526], ["H", 0.0, 0.8333, 0.3526], ["H", 0.0, 0.3333, 0.3526], ["Si", 0.0016, 0.5061, 0.9998], ["Si", 0.1685, 0.8387, 0.9982], ["Si", 0.0007, 0.0053, 0.9988], ["Si", 0.1689, 0.3406, 0.0], ["Si", 0.3322, 0.668, 0.0], ["Si", 0.3305, 0.1713, 0.9981], ["Si", 0.5012, 0.5056, 0.9999], ["Si", 0.6648, 0.8389, 0.9997], ["Si", 0.4994, 0.0032, 0.9999], ["Si", 0.6662, 0.3379, 0.9998], ["Si", 0.8334, 0.6703, 0.9996], ["Si", 0.8363, 0.1703, 0.0003], ["C", 0.1673, 0.6708, 0.014], ["C", 0.3344, 0.0058, 0.0133], ["C", 0.166, 0.1716, 0.0137], ["C", 0.3356, 0.5037, 0.0145], ["C", 0.498, 0.8361, 0.014], ["C", 0.4993, 0.3372, 0.0135], ["C", 0.6671, 0.6718, 0.0138], ["C", 0.8331, 0.0025, 0.0143], ["C", 0.6676, 0.1709, 0.0135], ["C", 0.8337, 0.5034, 0.0136], ["C", 0.0001, 0.8369, 0.0131], ["C", 0.001, 0.3383, 0.014], ["Si", 0.1668, 0.6676, 0.0565], ["Si", 0.3334, 0.001, 0.0561], ["Si", 0.1666, 0.1674, 0.0563], ["Si", 0.3339, 0.5004, 0.0569], ["Si", 0.4994, 0.8338, 0.0567], ["Si", 0.4995, 0.3338, 0.0564], ["Si", 0.6668, 0.6677, 0.0566], ["Si", 0.8334, 0.0002, 0.0566], ["Si", 0.6666, 0.1674, 0.0565], ["Si", 0.8336, 0.5007, 0.0566], ["Si", 0.0, 0.834, 0.0561], ["Si", 0.0002, 0.3341, 0.0567], ["C", 0.1667, 0.5, 0.0709], ["C", 0.3333, 0.8333, 0.0709], ["C", 0.1667, 1.0, 0.0709], ["C", 0.3333, 0.3333, 0.0709], ["C", 0.5, 0.6667, 0.0709], ["C", 0.5, 0.1667, 0.0709], ["C", 0.6667, 0.5, 0.0709], ["C", 0.8333, 0.8333, 0.0709], ["C", 0.6667, 1.0, 0.0709], ["C", 0.8333, 0.3333, 0.0709], ["C", 0.0, 0.6667, 0.0709], ["C", 0.0, 0.1667, 0.0709], ["Si", 0.1667, 0.5, 0.1136], ["Si", 0.3333, 0.8333, 0.1136], ["Si", 0.1667, 1.0, 0.1136], ["Si", 0.3333, 0.3333, 0.1136], ["Si", 0.5, 0.6667, 0.1136], ["Si", 0.5, 0.1667, 0.1136], ["Si", 0.6667, 0.5, 0.1136], ["Si", 0.8333, 0.8333, 0.1136], ["Si", 0.6667, 1.0, 0.1136], ["Si", 0.8333, 0.3333, 0.1136], ["Si", 0.0, 0.6667, 0.1136], ["Si", 0.0, 0.1667, 0.1136], ["C", 0.1667, 0.6667, 0.1278], ["C", 0.3333, 0.0, 0.1278], ["C", 0.1667, 0.1667, 0.1278], ["C", 0.3333, 0.5, 0.1278], ["C", 0.5, 0.8333, 0.1278], ["C", 0.5, 0.3333, 0.1278], ["C", 0.6667, 0.6667, 0.1278], ["C", 0.8333, 0.0, 0.1278], ["C", 0.6667, 0.1667, 0.1278], ["C", 0.8333, 0.5, 0.1278], ["C", 0.0, 0.8333, 0.1278], ["C", 0.0, 0.3333, 0.1278], ["Si", 0.1667, 0.6667, 0.1704], ["Si", 0.3333, 0.0, 0.1704], ["Si", 0.1667, 0.1667, 0.1704], ["Si", 0.3333, 0.5, 0.1704], ["Si", 0.5, 0.8333, 0.1704], ["Si", 0.5, 0.3333, 0.1704], ["Si", 0.6667, 0.6667, 0.1704], ["Si", 0.8333, 0.0, 0.1704], ["Si", 0.6667, 0.1667, 0.1704], ["Si", 0.8333, 0.5, 0.1704], ["Si", 0.0, 0.8333, 0.1704], ["Si", 0.0, 0.3333, 0.1704], ["C", 1.0, 0.5, 0.1844], ["C", 0.1667, 0.8333, 0.1844], ["C", 0.0, 0.0, 0.1844], ["C", 0.1667, 0.3333, 0.1844], ["C", 0.3333, 0.6667, 0.1844], ["C", 0.3333, 0.1667, 0.1844], ["C", 0.5, 0.5, 0.1844], ["C", 0.6667, 0.8333, 0.1844], ["C", 0.5, 1.0, 0.1844], ["C", 0.6667, 0.3333, 0.1844], ["C", 0.8333, 0.6667, 0.1844], ["C", 0.8333, 0.1667, 0.1844], ["Si", 1.0, 0.5, 0.2272], ["Si", 0.1667, 0.8333, 0.2272], ["Si", 0.0, 0.0, 0.2272], ["Si", 0.1667, 0.3333, 0.2272], ["Si", 0.3333, 0.6667, 0.2272], ["Si", 0.3333, 0.1667, 0.2272], ["Si", 0.5, 0.5, 0.2272], ["Si", 0.6667, 0.8333, 0.2272], ["Si", 0.5, 1.0, 0.2272], ["Si", 0.6667, 0.3333, 0.2272], ["Si", 0.8333, 0.6667, 0.2272], ["Si", 0.8333, 0.1667, 0.2272], ["C", 0.1667, 0.6667, 0.2414], ["C", 0.3333, 0.0, 0.2414], ["C", 0.1667, 0.1667, 0.2414], ["C", 0.3333, 0.5, 0.2414], ["C", 0.5, 0.8333, 0.2414], ["C", 0.5, 0.3333, 0.2414], ["C", 0.6667, 0.6667, 0.2414], ["C", 0.8333, 0.0, 0.2414], ["C", 0.6667, 0.1667, 0.2414], ["C", 0.8333, 0.5, 0.2414], ["C", 0.0, 0.8333, 0.2414], ["C", 0.0, 0.3333, 0.2414], ["H", 0.1667, 0.6667, 0.2655], ["H", 0.3333, 0.0, 0.2655], ["H", 0.1667, 0.1667, 0.2655], ["H", 0.3333, 0.5, 0.2655], ["H", 0.5, 0.8333, 0.2655], ["H", 0.5, 0.3333, 0.2655], ["H", 0.6667, 0.6667, 0.2655], ["H", 0.8333, 0.0, 0.2655], ["H", 0.6667, 0.1667, 0.2655], ["H", 0.8333, 0.5, 0.2655], ["H", 0.0, 0.8333, 0.2655], ["H", 0.0, 0.3333, 0.2655], ["O", 0.1747, 0.3616, 0.963], ["Ti", 0.0301, 0.4788, 0.7397], ["O", 0.6592, 0.9249, 0.8467], ["O", 0.1567, 0.438, 0.8492], ["Ti", 0.8604, 0.6403, 0.7517], ["O", 0.9402, 0.8313, 0.8415], ["O", 0.6609, 0.3508, 0.9623], ["O", 0.5495, 0.5674, 0.8184], ["O", 0.1429, 0.643, 0.7122], ["O", 0.1218, 0.1105, 0.7645], ["O", 0.7182, 0.6282, 0.9054], ["Ti", 0.502, 0.4733, 0.7818], ["O", 0.4216, 0.9636, 0.8866], ["O", 0.9862, 0.8697, 0.8975], ["Ti", 0.0727, 0.0063, 0.8657], ["Ti", 0.8778, 0.6895, 0.8744], ["O", 0.1691, 0.8513, 0.6556], ["O", 0.9478, 0.1479, 0.809], ["O", 0.4824, 0.4692, 0.655], ["Ca", 0.4946, 0.9204, 0.8041], ["O", 0.3596, 0.5813, 0.7055], ["O", 0.8228, 0.2355, 0.8615], ["O", 0.0113, 0.3597, 0.7713], ["Ca", 0.1702, 0.8227, 0.9158], ["O", 0.6991, 0.2033, 0.7842], ["O", 0.3406, 0.1494, 0.6546], ["Ca", 0.6377, 0.6557, 0.6859], ["Ca", 0.1042, 0.8958, 0.7966], ["O", 0.0111, 0.6448, 0.8798], ["O", 0.1663, 0.1007, 0.827], ["Ti", 0.8018, 0.9214, 0.7437], ["O", 0.4755, 0.2818, 0.8513], ["Ca", 0.2213, 0.6901, 0.8597], ["Ti", 0.2396, 0.8182, 0.7378], ["O", 0.4379, 0.5304, 0.8742], ["Ca", 0.4802, 0.6963, 0.9227], ["O", 0.2982, 0.394, 0.8005], ["O", 0.3966, 0.8814, 0.709], ["Ti", 0.3612, 0.5258, 0.8351], ["Ti", 0.1347, 0.209, 0.7997], ["O", 0.1746, 0.8446, 0.9624], ["Ti", 0.4445, 0.7082, 0.7341], ["O", 0.8359, 0.1634, 0.9633], ["Ti", 0.6801, 0.0438, 0.9399], ["O", 0.0177, 0.1301, 0.8783], ["O", 0.8646, 0.8077, 0.7681], ["Ti", 0.4553, 0.3157, 0.6835], ["O", 0.4819, 0.994, 0.6538], ["O", 0.2907, 0.9811, 0.7611], ["O", 0.0603, 0.3566, 0.9108], ["Ca", 0.4623, 0.1446, 0.9291], ["O", 0.5982, 0.4375, 0.7069], ["O", 0.0108, 0.993, 0.6552], ["O", 0.266, 0.9058, 0.8329], ["Ti", 0.0096, 0.2985, 0.8724], ["Ca", 0.8312, 0.4857, 0.6834], ["Ca", 0.1525, 0.1884, 0.9315], ["O", 0.5167, 0.5183, 0.9616], ["O", 0.2444, 0.6459, 0.9101], ["Ca", 0.0299, 0.1797, 0.6895], ["O", 0.5138, 0.0086, 0.9623], ["O", 0.8489, 0.1126, 0.7361], ["O", 0.8388, 0.1611, 0.6568], ["Ti", 0.6536, 0.4978, 0.9408], ["O", 0.533, 0.3643, 0.9106], ["O", 0.0518, 0.3828, 0.7087], ["Ti", 0.2786, 0.1402, 0.7394], ["O", 0.3815, 0.6935, 0.8268], ["Ti", 0.5554, 0.4472, 0.8732], ["O", 0.0474, 0.6905, 0.7626], ["Ti", 0.9953, 0.856, 0.6849], ["O", 0.0004, 0.0129, 0.9622], ["O", 0.3186, 0.6646, 0.6534], ["O", 0.0131, 0.5137, 0.9624], ["Ti", 0.3428, 0.9858, 0.6811], ["Ca", 0.709, 0.3249, 0.8293], ["O", 0.6409, 0.3269, 0.656], ["O", 0.1717, 0.9326, 0.7088], ["O", 0.7125, 0.9455, 0.7786], ["Ca", 0.8315, 0.847, 0.9333], ["O", 0.9236, 0.9458, 0.7085], ["Ca", 0.6538, 0.9964, 0.6846], ["O", 0.6569, 0.8476, 0.9627], ["Ti", 0.1516, 0.5081, 0.9397], ["O", 0.3254, 0.6491, 0.9633], ["O", 0.8506, 0.4486, 0.734], ["O", 0.3419, 0.7535, 0.7616], ["Ti", 0.187, 0.5323, 0.6801], ["O", 0.1706, 0.3653, 0.656], ["O", 0.7366, 0.5264, 0.8534], ["O", 0.2459, 0.0702, 0.8866], ["Ti", 0.8446, 0.172, 0.7767], ["O", 0.5027, 0.6063, 0.758], ["O", 0.4473, 0.149, 0.7073], ["Ti", 0.3796, 0.0599, 0.8566], ["O", 0.3241, 0.1783, 0.9617], ["O", 0.6368, 0.8255, 0.72], ["Ca", 0.74, 0.8112, 0.8161], ["O", 0.8682, 0.6898, 0.7122], ["O", 0.6574, 0.8305, 0.6551], ["Ca", 0.6188, 0.2896, 0.7452], ["O", 0.0217, 0.5138, 0.6553], ["O", 0.8152, 0.6563, 0.9624], ["O", 0.555, 0.0954, 0.84], ["O", 0.6705, 0.1585, 0.9124], ["O", 0.6707, 0.9239, 0.9073], ["O", 0.4171, 0.2813, 0.7632], ["Ti", 0.6469, 0.0414, 0.8727], ["O", 0.6919, 0.5023, 0.774], ["O", 0.2767, 0.2487, 0.7072], ["O", 0.8497, 0.6896, 0.6563]]}, "structure_after_r2scan": {"lattice_angstrom": [[9.228, 5.328, 0.0], [-9.228, 5.328, 0.0], [0.0, 0.0, 44.336]], "sites_fractional": [["Si", 0.0043, 0.5001, 0.6183], ["Si", 0.1665, 0.8334, 0.6174], ["Si", 0.0005, 0.9975, 0.618], ["Si", 0.1676, 0.3377, 0.6189], ["Si", 0.3338, 0.6672, 0.6172], ["Si", 0.333, 0.1622, 0.6172], ["Si", 0.4953, 0.4922, 0.6181], ["Si", 0.6656, 0.8318, 0.6188], ["Si", 0.4986, 0.9984, 0.6163], ["Si", 0.6597, 0.3284, 0.6195], ["Si", 0.8362, 0.6694, 0.6184], ["Si", 0.8337, 0.1642, 0.6206], ["C", 0.167, 0.6674, 0.6036], ["C", 0.332, 0.9976, 0.6027], ["C", 0.167, 0.168, 0.6053], ["C", 0.3339, 0.5001, 0.6038], ["C", 0.5004, 0.8327, 0.6036], ["C", 0.4974, 0.3294, 0.6033], ["C", 0.6651, 0.663, 0.6052], ["C", 0.8338, 0.9985, 0.6047], ["C", 0.6676, 0.1661, 0.6049], ["C", 0.8329, 0.4982, 0.6061], ["C", 0.0006, 0.8328, 0.6034], ["C", 0.999, 0.3315, 0.6046], ["Si", 0.1666, 0.6669, 0.5612], ["Si", 0.3329, 0.9994, 0.5607], ["Si", 0.1666, 0.1673, 0.5618], ["Si", 0.3334, 0.4998, 0.5613], ["Si", 0.5001, 0.8331, 0.5612], ["Si", 0.4995, 0.3325, 0.5611], ["Si", 0.6663, 0.6658, 0.5619], ["Si", 0.8334, 0.9999, 0.5619], ["Si", 0.6674, 0.1669, 0.5619], ["Si", 0.8331, 0.4993, 0.5622], ["Si", 0.9999, 0.8331, 0.5611], ["Si", 0.9995, 0.3326, 0.5618], ["C", 0.1667, 0.5, 0.5472], ["C", 0.3333, 0.8333, 0.5472], ["C", 0.1667, 1.0, 0.5472], ["C", 0.3333, 0.3333, 0.5472], ["C", 0.5, 0.6667, 0.5472], ["C", 0.5, 0.1667, 0.5472], ["C", 0.6667, 0.5, 0.5472], ["C", 0.8333, 0.8333, 0.5472], ["C", 0.6667, 1.0, 0.5472], ["C", 0.8333, 0.3333, 0.5472], ["C", 0.0, 0.6667, 0.5472], ["C", 0.0, 0.1667, 0.5472], ["Si", 0.1667, 0.5, 0.5045], ["Si", 0.3333, 0.8333, 0.5045], ["Si", 0.1667, 1.0, 0.5045], ["Si", 0.3333, 0.3333, 0.5045], ["Si", 0.5, 0.6667, 0.5045], ["Si", 0.5, 0.1667, 0.5045], ["Si", 0.6667, 0.5, 0.5045], ["Si", 0.8333, 0.8333, 0.5045], ["Si", 0.6667, 1.0, 0.5045], ["Si", 0.8333, 0.3333, 0.5045], ["Si", 0.0, 0.6667, 0.5045], ["Si", 0.0, 0.1667, 0.5045], ["C", 0.1667, 0.6667, 0.4903], ["C", 0.3333, 0.0, 0.4903], ["C", 0.1667, 0.1667, 0.4903], ["C", 0.3333, 0.5, 0.4903], ["C", 0.5, 0.8333, 0.4903], ["C", 0.5, 0.3333, 0.4903], ["C", 0.6667, 0.6667, 0.4903], ["C", 0.8333, 0.0, 0.4903], ["C", 0.6667, 0.1667, 0.4903], ["C", 0.8333, 0.5, 0.4903], ["C", 0.0, 0.8333, 0.4903], ["C", 0.0, 0.3333, 0.4903], ["Si", 0.1667, 0.6667, 0.4477], ["Si", 0.3333, 0.0, 0.4477], ["Si", 0.1667, 0.1667, 0.4477], ["Si", 0.3333, 0.5, 0.4477], ["Si", 0.5, 0.8333, 0.4477], ["Si", 0.5, 0.3333, 0.4477], ["Si", 0.6667, 0.6667, 0.4477], ["Si", 0.8333, 0.0, 0.4477], ["Si", 0.6667, 0.1667, 0.4477], ["Si", 0.8333, 0.5, 0.4477], ["Si", 0.0, 0.8333, 0.4477], ["Si", 0.0, 0.3333, 0.4477], ["C", 1.0, 0.5, 0.4337], ["C", 0.1667, 0.8333, 0.4337], ["C", 0.0, 0.0, 0.4337], ["C", 0.1667, 0.3333, 0.4337], ["C", 0.3333, 0.6667, 0.4337], ["C", 0.3333, 0.1667, 0.4337], ["C", 0.5, 0.5, 0.4337], ["C", 0.6667, 0.8333, 0.4337], ["C", 0.5, 1.0, 0.4337], ["C", 0.6667, 0.3333, 0.4337], ["C", 0.8333, 0.6667, 0.4337], ["C", 0.8333, 0.1667, 0.4337], ["Si", 1.0, 0.5, 0.3909], ["Si", 0.1667, 0.8333, 0.3909], ["Si", 0.0, 0.0, 0.3909], ["Si", 0.1667, 0.3333, 0.3909], ["Si", 0.3333, 0.6667, 0.3909], ["Si", 0.3333, 0.1667, 0.3909], ["Si", 0.5, 0.5, 0.3909], ["Si", 0.6667, 0.8333, 0.3909], ["Si", 0.5, 1.0, 0.3909], ["Si", 0.6667, 0.3333, 0.3909], ["Si", 0.8333, 0.6667, 0.3909], ["Si", 0.8333, 0.1667, 0.3909], ["C", 0.1667, 0.6667, 0.3767], ["C", 0.3333, 0.0, 0.3767], ["C", 0.1667, 0.1667, 0.3767], ["C", 0.3333, 0.5, 0.3767], ["C", 0.5, 0.8333, 0.3767], ["C", 0.5, 0.3333, 0.3767], ["C", 0.6667, 0.6667, 0.3767], ["C", 0.8333, 0.0, 0.3767], ["C", 0.6667, 0.1667, 0.3767], ["C", 0.8333, 0.5, 0.3767], ["C", 0.0, 0.8333, 0.3767], ["C", 0.0, 0.3333, 0.3767], ["H", 0.1667, 0.6667, 0.3526], ["H", 0.3333, 0.0, 0.3526], ["H", 0.1667, 0.1667, 0.3526], ["H", 0.3333, 0.5, 0.3526], ["H", 0.5, 0.8333, 0.3526], ["H", 0.5, 0.3333, 0.3526], ["H", 0.6667, 0.6667, 0.3526], ["H", 0.8333, 0.0, 0.3526], ["H", 0.6667, 0.1667, 0.3526], ["H", 0.8333, 0.5, 0.3526], ["H", 0.0, 0.8333, 0.3526], ["H", 0.0, 0.3333, 0.3526], ["Si", 0.0017, 0.503, 0.0], ["Si", 0.1687, 0.8364, 0.9983], ["Si", 0.9991, 0.0011, 0.999], ["Si", 0.1687, 0.3361, 0.0009], ["Si", 0.3311, 0.6642, 0.0004], ["Si", 0.3313, 0.168, 0.9986], ["Si", 0.5012, 0.5023, 0.0001], ["Si", 0.6646, 0.8352, 0.0001], ["Si", 0.4995, 0.9994, 0.0004], ["Si", 0.6659, 0.3339, 0.0003], ["Si", 0.8324, 0.6658, 0.9999], ["Si", 0.8345, 0.1669, 0.0005], ["C", 0.1669, 0.6685, 0.014], ["C", 0.3346, 0.0028, 0.0135], ["C", 0.1656, 0.1675, 0.0138], ["C", 0.3354, 0.5005, 0.0146], ["C", 0.4975, 0.8324, 0.0141], ["C", 0.4995, 0.3347, 0.0137], ["C", 0.6669, 0.6687, 0.0139], ["C", 0.8327, 0.0001, 0.0143], ["C", 0.6669, 0.1677, 0.0138], ["C", 0.8338, 0.5, 0.0137], ["C", 0.9996, 0.8336, 0.013], ["C", 0.0005, 0.3352, 0.0139], ["Si", 0.1666, 0.6672, 0.0565], ["Si", 0.3335, 0.0004, 0.0562], ["Si", 0.1664, 0.1665, 0.0564], ["Si", 0.334, 0.4999, 0.057], ["Si", 0.4991, 0.8329, 0.0567], ["Si", 0.4995, 0.3333, 0.0565], ["Si", 0.6667, 0.6672, 0.0566], ["Si", 0.8333, 0.9997, 0.0567], ["Si", 0.6665, 0.1669, 0.0567], ["Si", 0.8337, 0.5001, 0.0566], ["Si", 0.9998, 0.8332, 0.0561], ["Si", 0.9999, 0.3335, 0.0567], ["C", 0.1667, 0.5, 0.0709], ["C", 0.3333, 0.8333, 0.0709], ["C", 0.1667, 1.0, 0.0709], ["C", 0.3333, 0.3333, 0.0709], ["C", 0.5, 0.6667, 0.0709], ["C", 0.5, 0.1667, 0.0709], ["C", 0.6667, 0.5, 0.0709], ["C", 0.8333, 0.8333, 0.0709], ["C", 0.6667, 1.0, 0.0709], ["C", 0.8333, 0.3333, 0.0709], ["C", 0.0, 0.6667, 0.0709], ["C", 0.0, 0.1667, 0.0709], ["Si", 0.1667, 0.5, 0.1136], ["Si", 0.3333, 0.8333, 0.1136], ["Si", 0.1667, 1.0, 0.1136], ["Si", 0.3333, 0.3333, 0.1136], ["Si", 0.5, 0.6667, 0.1136], ["Si", 0.5, 0.1667, 0.1136], ["Si", 0.6667, 0.5, 0.1136], ["Si", 0.8333, 0.8333, 0.1136], ["Si", 0.6667, 1.0, 0.1136], ["Si", 0.8333, 0.3333, 0.1136], ["Si", 0.0, 0.6667, 0.1136], ["Si", 0.0, 0.1667, 0.1136], ["C", 0.1667, 0.6667, 0.1278], ["C", 0.3333, 0.0, 0.1278], ["C", 0.1667, 0.1667, 0.1278], ["C", 0.3333, 0.5, 0.1278], ["C", 0.5, 0.8333, 0.1278], ["C", 0.5, 0.3333, 0.1278], ["C", 0.6667, 0.6667, 0.1278], ["C", 0.8333, 0.0, 0.1278], ["C", 0.6667, 0.1667, 0.1278], ["C", 0.8333, 0.5, 0.1278], ["C", 0.0, 0.8333, 0.1278], ["C", 0.0, 0.3333, 0.1278], ["Si", 0.1667, 0.6667, 0.1704], ["Si", 0.3333, 0.0, 0.1704], ["Si", 0.1667, 0.1667, 0.1704], ["Si", 0.3333, 0.5, 0.1704], ["Si", 0.5, 0.8333, 0.1704], ["Si", 0.5, 0.3333, 0.1704], ["Si", 0.6667, 0.6667, 0.1704], ["Si", 0.8333, 0.0, 0.1704], ["Si", 0.6667, 0.1667, 0.1704], ["Si", 0.8333, 0.5, 0.1704], ["Si", 0.0, 0.8333, 0.1704], ["Si", 0.0, 0.3333, 0.1704], ["C", 1.0, 0.5, 0.1844], ["C", 0.1667, 0.8333, 0.1844], ["C", 0.0, 0.0, 0.1844], ["C", 0.1667, 0.3333, 0.1844], ["C", 0.3333, 0.6667, 0.1844], ["C", 0.3333, 0.1667, 0.1844], ["C", 0.5, 0.5, 0.1844], ["C", 0.6667, 0.8333, 0.1844], ["C", 0.5, 1.0, 0.1844], ["C", 0.6667, 0.3333, 0.1844], ["C", 0.8333, 0.6667, 0.1844], ["C", 0.8333, 0.1667, 0.1844], ["Si", 1.0, 0.5, 0.2272], ["Si", 0.1667, 0.8333, 0.2272], ["Si", 0.0, 0.0, 0.2272], ["Si", 0.1667, 0.3333, 0.2272], ["Si", 0.3333, 0.6667, 0.2272], ["Si", 0.3333, 0.1667, 0.2272], ["Si", 0.5, 0.5, 0.2272], ["Si", 0.6667, 0.8333, 0.2272], ["Si", 0.5, 1.0, 0.2272], ["Si", 0.6667, 0.3333, 0.2272], ["Si", 0.8333, 0.6667, 0.2272], ["Si", 0.8333, 0.1667, 0.2272], ["C", 0.1667, 0.6667, 0.2414], ["C", 0.3333, 0.0, 0.2414], ["C", 0.1667, 0.1667, 0.2414], ["C", 0.3333, 0.5, 0.2414], ["C", 0.5, 0.8333, 0.2414], ["C", 0.5, 0.3333, 0.2414], ["C", 0.6667, 0.6667, 0.2414], ["C", 0.8333, 0.0, 0.2414], ["C", 0.6667, 0.1667, 0.2414], ["C", 0.8333, 0.5, 0.2414], ["C", 0.0, 0.8333, 0.2414], ["C", 0.0, 0.3333, 0.2414], ["H", 0.1667, 0.6667, 0.2655], ["H", 0.3333, 0.0, 0.2655], ["H", 0.1667, 0.1667, 0.2655], ["H", 0.3333, 0.5, 0.2655], ["H", 0.5, 0.8333, 0.2655], ["H", 0.5, 0.3333, 0.2655], ["H", 0.6667, 0.6667, 0.2655], ["H", 0.8333, 0.0, 0.2655], ["H", 0.6667, 0.1667, 0.2655], ["H", 0.8333, 0.5, 0.2655], ["H", 0.0, 0.8333, 0.2655], ["H", 0.0, 0.3333, 0.2655], ["O", 0.1752, 0.3523, 0.9637], ["Ti", 0.0272, 0.4711, 0.7396], ["O", 0.6628, 0.8875, 0.8468], ["O", 0.1564, 0.4155, 0.8503], ["Ti", 0.8573, 0.6194, 0.7505], ["O", 0.9378, 0.8019, 0.842], ["O", 0.661, 0.3422, 0.9627], ["O", 0.5454, 0.5162, 0.822], ["O", 0.1431, 0.6356, 0.711], ["O", 0.117, 0.0858, 0.7636], ["O", 0.7206, 0.6105, 0.9055], ["Ti", 0.5023, 0.4395, 0.7836], ["O", 0.4222, 0.9118, 0.8837], ["O", 0.9849, 0.8438, 0.8981], ["Ti", 0.0774, 0.9773, 0.8668], ["Ti", 0.878, 0.6628, 0.8745], ["O", 0.1694, 0.8484, 0.6551], ["O", 0.9575, 0.1418, 0.8083], ["O", 0.4824, 0.4666, 0.6551], ["Ca", 0.4996, 0.8926, 0.8038], ["O", 0.3599, 0.5645, 0.707], ["O", 0.827, 0.1971, 0.8628], ["O", 0.0005, 0.3529, 0.7713], ["Ca", 0.1651, 0.7925, 0.9169], ["O", 0.6975, 0.1816, 0.7842], ["O", 0.3396, 0.1471, 0.6544], ["Ca", 0.6436, 0.6535, 0.6844], ["Ca", 0.1058, 0.8639, 0.796], ["O", 0.0164, 0.624, 0.8795], ["O", 0.1609, 0.0644, 0.8271], ["Ti", 0.8048, 0.9063, 0.7445], ["O", 0.4769, 0.2436, 0.8538], ["Ca", 0.2307, 0.6683, 0.8602], ["Ti", 0.2539, 0.8106, 0.7343], ["O", 0.4288, 0.4943, 0.8749], ["Ca", 0.4786, 0.6814, 0.9248], ["O", 0.2945, 0.3624, 0.8015], ["O", 0.4008, 0.8849, 0.7068], ["Ti", 0.3562, 0.4928, 0.8361], ["Ti", 0.1362, 0.1776, 0.8], ["O", 0.1777, 0.8443, 0.9623], ["Ti", 0.4508, 0.6775, 0.7371], ["O", 0.8301, 0.16, 0.9633], ["Ti", 0.6788, 0.0317, 0.9403], ["O", 0.044, 0.1166, 0.8807], ["O", 0.8627, 0.785, 0.7677], ["Ti", 0.4569, 0.3152, 0.6839], ["O", 0.4852, 0.9931, 0.6534], ["O", 0.2873, 0.9611, 0.7598], ["O", 0.0538, 0.3342, 0.9118], ["Ca", 0.4555, 0.1283, 0.9295], ["O", 0.596, 0.4361, 0.7081], ["O", 0.0108, 0.9891, 0.6551], ["O", 0.2747, 0.8756, 0.8304], ["Ti", 0.0147, 0.2725, 0.8738], ["Ca", 0.8328, 0.4801, 0.6821], ["Ca", 0.1544, 0.1778, 0.9329], ["O", 0.5157, 0.5118, 0.9616], ["O", 0.2451, 0.6208, 0.9102], ["Ca", 0.0263, 0.1716, 0.6891], ["O", 0.5146, 0.0015, 0.9628], ["O", 0.8474, 0.0983, 0.7362], ["O", 0.834, 0.1568, 0.6573], ["Ti", 0.6515, 0.486, 0.941], ["O", 0.5282, 0.3476, 0.9115], ["O", 0.0583, 0.3765, 0.7094], ["Ti", 0.2738, 0.1206, 0.738], ["O", 0.389, 0.664, 0.8264], ["Ti", 0.5526, 0.4168, 0.8727], ["O", 0.0391, 0.6614, 0.7622], ["Ti", 0.9973, 0.8496, 0.684], ["O", 0.9963, 0.0057, 0.9623], ["O", 0.3222, 0.6599, 0.654], ["O", 0.0138, 0.5081, 0.9622], ["Ti", 0.3428, 0.9886, 0.6788], ["Ca", 0.716, 0.2944, 0.8313], ["O", 0.6394, 0.3255, 0.6561], ["O", 0.1758, 0.9304, 0.7079], ["O", 0.7212, 0.928, 0.7796], ["Ca", 0.8326, 0.8342, 0.9333], ["O", 0.9258, 0.9358, 0.7087], ["Ca", 0.6484, 0.9853, 0.6854], ["O", 0.6577, 0.8418, 0.963], ["Ti", 0.1489, 0.4912, 0.9407], ["O", 0.3212, 0.6418, 0.9637], ["O", 0.8452, 0.4317, 0.7317], ["O", 0.3506, 0.7427, 0.7597], ["Ti", 0.1876, 0.524, 0.6797], ["O", 0.1703, 0.3585, 0.656], ["O", 0.7394, 0.4926, 0.8552], ["O", 0.2496, 0.0242, 0.8863], ["Ti", 0.849, 0.1602, 0.7763], ["O", 0.5086, 0.5889, 0.764], ["O", 0.4501, 0.1467, 0.7064], ["Ti", 0.3862, 0.0211, 0.8561], ["O", 0.3265, 0.1732, 0.9621], ["O", 0.6366, 0.8068, 0.7215], ["Ca", 0.7315, 0.768, 0.8152], ["O", 0.8763, 0.6814, 0.7114], ["O", 0.6586, 0.8282, 0.6552], ["Ca", 0.6181, 0.2682, 0.7449], ["O", 0.0247, 0.5089, 0.6554], ["O", 0.8119, 0.6465, 0.9627], ["O", 0.5631, 0.0652, 0.8397], ["O", 0.6554, 0.1309, 0.911], ["O", 0.6783, 0.9074, 0.9079], ["O", 0.4156, 0.2555, 0.7638], ["Ti", 0.6494, 0.004, 0.8728], ["O", 0.692, 0.4794, 0.7743], ["O", 0.2758, 0.2398, 0.7078], ["O", 0.851, 0.6862, 0.6559]]}, "definitions": "The barrier for holes is the channel's valence edge less the insulator's, and that for electrons is the insulator's conduction edge less the channel's. By our own rule, the glass's valence edge passes over one filled level for every 20 anions, which in oxides usually puts it 0.2 to 0.7 eV under the highest, and with nitrogen can put it further. Its conduction edge passes over up to as many empty levels that are spread over fewer than ten atoms.", "run_times": ["r²SCAN and HSE06 on the channel's crystal (8 atoms): 8 s on 16 vCPUs (Intel Xeon).", "melt, quench and vibrations of the glass with PET-MAD, 6 runs (104 atoms): 1,650 to 1,858 s each on 4 vCPUs (AMD EPYC).", "r²SCAN relaxation of the glass in the DFT code, 6 runs (104 atoms): 216 to 1,390 s each on 16 vCPUs (AMD EPYC, Intel Xeon).", "levels of the glass in the DFT code, once with HSE06 and twice with dielectric-dependent PBE0, 6 runs (104 atoms): 281 to 527 s each on 16 vCPUs (AMD EPYC, Intel Xeon).", "melt and quench of the insulator on the channel with PET-MAD, 10 runs (279 atoms): 1,044 to 2,653 s each on 16 vCPUs (AMD EPYC, Intel Xeon).", "r²SCAN relaxation of the stack in the DFT code, 10 runs (375 atoms): 287 to 959 s each on 16 vCPUs (Intel Xeon)."]}